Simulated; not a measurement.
{"formula": "In", "space_group": "I4/mmm", "property": "sound speeds, the Debye temperature, and rough estimates of the thermal conductivity", "method": {"name": "Christoffel's equation for sound, starting from the crystal as relaxed in vdW-DF3-opt2", "program": "VASP 6.6.1", "run_in": "vdW-DF3-opt2", "by_quantity": ["Debye temperature, longitudinal speed of sound, transverse speed of sound: vdW-DF3-opt2, from the elastic constants"], "in_general": "The elastic constants, from strained cells in the ground state's own method, give the speeds and the Debye temperature. Cahill's model gives the conductivity of a glass, and Slack's formula a rough one for the crystal, with no scattering calculated and the anharmonicity guessed from Poisson's ratio. In our test on 51 measured crystals, with r²SCAN's elastic constants, Slack's was typically off by a factor of 2.6, either way. The ground state's own program gives the stresses. Our own scripts fit the elastic constants to them, and apply the published formulas."}, "values": {"longitudinal_sound_speed_of_a_polycrystal_in_km/s": 2.6, "shear_sound_speed_of_a_polycrystal_in_km/s": 1.01, "Debye_mean_of_the_sound_speeds_in_km/s": 1.1, "highest_sound_speed_in_any_direction_in_km/s": 3.01, "lowest_sound_speed_in_any_direction_in_km/s": 0.81, "acoustic_impedance_of_a_polycrystal_in_MRayl": 18.6, "Debye_temperature_from_the_elastic_constants_in_K": 109, "least_lattice_thermal_conductivity_at_300_K_by_Cahill's_model_in_W/(m_K)": 0.28, "lattice_thermal_conductivity_at_300_K_by_Slack's_formula_in_W/(m_K)": null}, "structure": {"cell": {"a": 3.194, "c": 5.221}, "sites": [["In", "2a", 0, 0, 0]], "relaxed_in": "vdW-DF3-opt2", "starting_structure": "a measured one from the Crystallography Open Database"}, "notes_on_the_results": {"notes": ["Sound, from the elastic constants by VASP's vdW-DF3-opt2: in a polycrystal 2.60 km/s lengthwise and 1.01 in shear, from a bulk modulus of 38.6 GPa, a shear modulus of 7.4 GPa and a density of 7.16 g/cm³. Its acoustic impedance is 18.6 MRayl.", "The three waves' speeds in km/s are 3.01, 0.83 and 0.81 along a; 2.48, 0.81 and 0.81 along c. Over all directions they range from 0.81 to 3.01.", "Debye temperature: 109 K, from a mean speed of 1.10 km/s, which is over the single crystal's directions and weights the slowest waves most.", "Cahill's model gives 0.28 W/(m K) at 300 K for the conductivity that its lattice would have as a glass, which is roughly the least that it could have.", "In vdW-DF3-opt2 it is a metal, whose electrons carry and scatter heat, so Slack's estimate is left out."]}, "run_times": {"this_calculation": ["The learned potential PET-OMat, finite-difference Hessian to precondition DFT's relaxation, 4 runs (1 atom): 1 s each on 4 vCPUs (AMD EPYC), summing to 4 s.", "VASP, vdW-DF3-opt2 relaxation in a fixed cell for the elastic constants, 4 runs (1 atom, 26×26×26 k-mesh, 1 step): 59 s to 2.8 min each on 16 vCPUs (AMD EPYC), summing to 7.3 min.", "Together these used 1.9 vCPU-hours."]}}